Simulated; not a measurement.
{"formula": "BaPd(SO4)2", "space_group": "C2/m", "property": "Seebeck coefficient against doping and temperature", "of": {"carriers": "holes"}, "method": {"name": "Boltzmann equation at a constant relaxation time, on r²SCAN's bands with spin–orbit coupling", "program": "The DFT code and BoltzTraP2 26.3.1", "known_error": "In our only tests with gaps over 1 eV in r²SCAN, on three oxides and TiCoSb, whose gaps reach 2.2 eV, it fell short of all 14 measured coefficients, typically by a third."}, "notes": ["BoltzTraP2 interpolated the bands from 197 k-points that symmetry leaves distinct, and misses further points near the edges by about 1 meV.", "Each mass is that of one parabolic band with as many holes and the same conductivity or Seebeck coefficient.", "While one sign of carrier conducts, the coefficient depends on how the relaxation time changes with energy, and not on its length. The second set of values has scattering in proportion to the density of states, which in doped crystals missed measurements by more, nearly always falling short, and sometimes had the wrong sign.", "The highest power factor is sought among the dopings of 10¹⁷ to 10²¹ per cm³ that give the coefficient the carriers' own sign, and leave the Fermi level within 0.5 eV of the gap.", "Doping only moves the Fermi level in the static crystal's bands, which is crude at 10²¹ per cm³. Phonon drag and polarons are left out, and whether the crystal can be so doped or so heated isn't calculated.", "The remaining notes are on the crystal's structure and ground state.", "In our tests on compounds of Rh, Ir, Pd, Pt or Au with oxygen or a halogen, the gap in r²SCAN was typically 30 to 50% narrower than HSE06's, which may itself be too wide."], "caution": "Some of these results are doubtful; see the notes after them.", "values": {"net_doping_per_cm3": [1e+18, 1e+19, 1e+20, 1e+21], "seebeck_coefficient_microvolt_per_K": {"300 K": [762, 564, 365, 159], "600 K": [785, 587, 388, 182], "900 K": [756, 599, 400, 196]}, "seebeck_coefficient_with_scattering_by_density_of_states_microvolt_per_K": {"300 K": [790, 591, 392, 187], "600 K": [801, 602, 403, 195], "900 K": [721, 605, 407, 201]}, "seebeck_coefficient_by_axis_microvolt_per_K": {"best conducting": {"300 K": [764, 566, 367, 161], "600 K": [786, 587, 388, 182], "900 K": [754, 598, 400, 195]}, "second": {"300 K": [686, 488, 288, 78], "600 K": [764, 565, 368, 184], "900 K": [830, 640, 443, 257]}, "third": {"300 K": [756, 558, 359, 155], "600 K": [808, 610, 411, 210], "900 K": [820, 637, 438, 241]}}, "conductivity_over_relaxation_time_1e18_per_ohm_m_s": {"300 K": [0.0045, 0.045, 0.45, 4.4], "600 K": [0.0038, 0.038, 0.38, 3.6], "900 K": [0.0032, 0.031, 0.31, 2.9]}, "conductivity_over_relaxation_time_by_axis_1e18_per_ohm_m_s": {"best conducting": {"300 K": [0.013, 0.13, 1.3, 13], "600 K": [0.011, 0.11, 1.1, 11], "900 K": [0.0093, 0.091, 0.9, 8.5]}, "second": {"300 K": [0.00036, 0.0036, 0.035, 0.23], "600 K": [0.00019, 0.0019, 0.019, 0.16], "900 K": [0.00017, 0.0016, 0.016, 0.15]}, "third": {"300 K": [3.6e-05, 0.00036, 0.0036, 0.033], "600 K": [3.3e-05, 0.00032, 0.0032, 0.031], "900 K": [3.1e-05, 0.0003, 0.003, 0.029]}}, "undoped_seebeck_coefficient_microvolt_per_K": {"900 K": -496}, "undoped_seebeck_coefficient_with_scattering_by_density_of_states_microvolt_per_K": {"900 K": -735}, "undoped_seebeck_coefficient_by_axis_microvolt_per_K": {"best conducting": {"900 K": -502}, "second": {"900 K": 210}, "third": {"900 K": 508}}, "undoped_conductivity_over_relaxation_time_1e18_per_ohm_m_s": {"900 K": 0.001}, "undoped_conductivity_over_relaxation_time_by_axis_1e18_per_ohm_m_s": {"best conducting": {"900 K": 0.0031}, "second": {"900 K": 2.3e-05}, "third": {"900 K": 4.3e-06}}, "undoped_carriers_of_each_sign_per_cm3": {"900 K": 8.4e+16}, "fermi_level_below_the_valence_band_top_eV": {"300 K": [-0.18, -0.12, -0.06, 0.01], "600 K": [-0.4, -0.28, -0.16, -0.03], "900 K": [-0.62, -0.44, -0.26, -0.07]}, "conductivity_mass_in_electron_masses": {"300 K": [6.2, 6.2, 6.2, 6.5], "600 K": [7.4, 7.4, 7.4, 7.8], "900 K": [9.1, 9.1, 9.2, 9.8]}, "seebeck_mass_in_electron_masses": {"300 K": [8.0, 8.0, 7.9, 6.7], "600 K": [4.8, 4.8, 4.7, 4.1], "900 K": [3.5, 3.5, 3.5, 3.1]}, "highest_power_factor_over_relaxation_time_1e10_W_per_m_K2_s": {"300 K": 11, "600 K": 12, "900 K": 11}, "doping_at_that_power_factor_per_cm3": {"300 K": 7e+20, "600 K": 9e+20, "900 K": 1e+21}, "seebeck_coefficient_at_that_power_factor_microvolt_per_K": {"300 K": 188, "600 K": 196, "900 K": 200}, "gap_of_these_bands_eV": 1.6}, "structure": {"cell": {"a": 10.408, "b": 5.069, "c": 8.14, "beta": 118.7}, "sites": [["Ba", "2a", 0, 0, 0], ["Pd", "2c", 0, 0, 0.5], ["S", "4i", 0.406, 0, 0.232], ["O", "4i", 0.285, 0, 0.2724], ["O", "4i", 0.3637, 0, 0.0317], ["O", "8j", 0.0027, 0.2606, 0.314]], "relaxed_in": "r²SCAN", "starting_structure": "a calculated one from the Alexandria database"}, "ground_state": {"method": "r²SCAN", "program": "dft", "energy_above_hull_meV_per_atom": 25, "magnetic_order": "none"}, "notes_on_the_results": {"notes": ["The undoped crystal's own electrons and holes change the coefficient by 10 μV/K or more up to 10¹⁸ per cm³ at 900 K, and the second set's often at heavier doping and lower temperature too. Those values hang on the gap, and on giving electrons and holes the same relaxation time. r²SCAN usually makes a gap too narrow. HSE06 gives these bands a gap of 3.32 eV.", "The holes are so heavy that they may hop rather than move in bands, which the calculation assumes.", "The bands have a gap of 1.60 eV, against a gap of 1.62 eV without spin–orbit coupling.", "Within 0.3 eV of their top, the valence bands have maxima at the zone-boundary point k = (0.5, 0.5, −0.5) (one valley) and at the zone-boundary point k = (0.5, 0.5, −0.5) (one valley, 0.26 eV lower). Here k is in the reciprocal axes of the conventional cell. Valleys with a barrier of under 15 meV between them count as one.", "The undoped values hang on the gap, and the coefficient above all on the assumption that electrons and holes have the same relaxation time. At 900 K they hold only for a perfect crystal, since a real one's defects can outnumber so few carriers. At 900 K the coefficient can be tens of μV/K off, since the sums count no state over 18 kT from the Fermi level. At 300 and 600 K the gap is too wide for the sums to give them.", "The values without an axis are for grains of all orientations side by side. In so low a symmetry the axes are the conductivity's principal ones, which are found anew at each doping and temperature. It can conduct under 5% as well along the second and along the third as it does at best, so the coefficient there is of little use."]}, "run_times": {"this_property": ["r²SCAN+SOC single point with band energies, 2 runs (12 atoms, 60 k-points): 17 s (bands at 58 k-points) and 22 s (bands at 159 k-points) on 16 vCPUs (AMD EPYC).", "BoltzTraP2, band interpolation and Boltzmann transport (12 atoms, 5 bands, 197 irreducible k-points): 4 s on 4 vCPUs (Intel Xeon).", "BoltzTraP2, band interpolation and search for valleys (12 atoms, 5 bands, 197 irreducible k-points): 2 s on 4 vCPUs (Intel Xeon).", "Together these used 11 vCPU-minutes."]}}